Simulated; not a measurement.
{"formula": "Mn3Nb(PO4)6", "space_group": "R3", "property": "relaxed structure and formation energy", "method": {"name": "r²SCAN", "program": "dft", "known_error": "On oxides and halides in our tests, it missed measured formation enthalpies by 0.07 eV per atom and volumes by 1% on average. Its competing phases and elements may have used any of our builds. Put on one zero, their energies agreed within 0.13 meV per atom in nine of ten, but about one magnetic run in fifty ended in another state."}, "notes": ["A learned potential took the relaxation's first steps, and DFT finished it. No distortion of lower symmetry was looked for, except any that an order of spins or orbitals brings, so the crystal may be unstable against one.", "The hull is built from a list of measured and predicted phases of these elements, in the same method. Most of those were relaxed by a learned potential and then loosely by DFT, which in a few left the potential's cell as it was.", "In our tests the cohesive energies of 22 transition metals missed by 0.4 eV per atom on average, and a compound carries its elements' errors in proportion.", "The states at the Fermi level are averaged over about 0.1 eV.", "A label such as Mn1 counts that element's sites, in the structure's order.", "Without a U, r²SCAN can turn an insulating oxide or halide with moments into a metal.", "r²SCAN can give a metal moments that are too large, or that the real one lacks, and can choose the wrong order."], "caution": "Some of these results are doubtful; see the notes after them.", "structure": {"cell": {"a": 8.212, "c": 21.671}, "sites": [["Mn", "3a", 0, 0, 0], ["Mn", "3a", 0, 0, 0.2117], ["Mn", "3a", 0, 0, 0.5064], ["Nb", "3a", 0, 0, 0.7205], ["P", "9b", 0.0049, 0.2905, 0.606], ["P", "9b", 0.0137, 0.7291, 0.1104], ["O", "9b", 0.0188, 0.8221, 0.049], ["O", "9b", 0.0214, 0.1881, 0.9462], ["O", "9b", 0.076, 0.2167, 0.2606], ["O", "9b", 0.0816, 0.2163, 0.555], ["O", "9b", 0.1439, 0.4718, 0.3335], ["O", "9b", 0.1493, 0.688, 0.4375], ["O", "9b", 0.1939, 0.7369, 0.8293], ["O", "9b", 0.2104, 0.7621, 0.1233]], "relaxed_in": "r²SCAN", "before_relaxation": {"source": "a calculated one from the Alexandria database", "space_group": "R3", "cell": {"a": 8.361, "c": 22.058}, "sites": [["Mn", "3a", 0, 0, 0], ["Mn", "3a", 0, 0, 0.2107], ["Mn", "3a", 0, 0, 0.5065], ["Nb", "3a", 0, 0, 0.7193], ["P", "9b", 0.0035, 0.2908, 0.6056], ["P", "9b", 0.013, 0.7294, 0.1096], ["O", "9b", 0.0219, 0.822, 0.0484], ["O", "9b", 0.0236, 0.1916, 0.9455], ["O", "9b", 0.0768, 0.2175, 0.2608], ["O", "9b", 0.0807, 0.2199, 0.5546], ["O", "9b", 0.1445, 0.4718, 0.3321], ["O", "9b", 0.1463, 0.6822, 0.4358], ["O", "9b", 0.1934, 0.7383, 0.8281], ["O", "9b", 0.2066, 0.7597, 0.1219]]}}, "values": {"formation_energy_eV_per_atom": -2.235, "energy_above_hull_meV_per_atom": 43, "cohesive_energy_eV_per_atom": 5.31, "band_gap_eV": 0.0, "states_at_fermi_level_per_eV_per_atom": 0.39, "unenhanced_sommerfeld_coefficient_mJ_per_K2_per_mol_of_atoms": 0.92, "density_g_per_cm3": 3.26, "volume_Å3_per_atom": 12.41, "magnetic_order": "ferrimagnetic", "kind_of_order_is_decided_in_this_method": false, "net_moment_μB_per_formula_unit": 2.0, "dimensions_of_bonding": 3, "is_polar": true, "nearest_neighbours_Å": {"P–O": 1.52, "Mn–O": 1.85, "Nb–O": 1.94}, "neighbours": {"Mn1, Mn2 and Mn3": "6 O at 1.85 to 1.89 Å [MnO₆ octahedron, angles 85 to 98°]", "Nb": "6 O (3 at 1.94 and 3 at 1.96 Å) [NbO₆ octahedron, angles 86 to 94°]", "P1 and P2": "4 O at 1.52 to 1.54 Å", "O1, O2, O3, O4, O7 and O8": "1 P at 1.52 to 1.54 Å and 1 Mn at 1.85 to 1.89 Å (P–O–Mn 138 to 153°)", "O5 and O6": "1 P at 1.54 Å and 1 Nb at 1.94 to 1.96 Å (P–O–Nb 143 to 157°)"}, "lowest_mixture_of_other_formulas": [{"formula": "MnP2O7", "space_group": "P-1", "share_of_atoms": 0.735, "formation_energy_eV_per_atom": -2.223, "structure_is_from": "the Materials Project"}, {"formula": "NbO(PO4)", "space_group": "P2_1/c", "share_of_atoms": 0.206, "formation_energy_eV_per_atom": -2.694, "structure_is_from": "the Materials Project"}, {"formula": "MnO2", "space_group": "P4_2/mnm", "share_of_atoms": 0.044, "formation_energy_eV_per_atom": -2.008, "structure_is_from": "the Materials Project"}, {"formula": "O2", "space_group": "C2/m", "share_of_atoms": 0.015, "formation_energy_eV_per_atom": -0.028, "structure_is_from": "the Materials Project"}], "energy_above_that_mixture_meV_per_atom": 43}, "notes_on_the_results": {"notes": ["Through its 6 O, each Mn shares corners with 6 P. Through its 6 O, Nb shares corners with 6 P. Through its 4 O, each P shares corners with 3 Mn and 1 Nb.", "The formation energy is relative to antiferromagnetic δ-Mn (lower in r²SCAN than its usual form), bcc Nb, black P (measured enthalpies usually start from red P or else from white P, which lies higher) and O₂ molecules.", "No other structure of this formula was found to lie lower.", "The magnetic order is undecided, since the lowest states are too close to rank with confidence.", "Its Fermi level lies less than 0.1 eV below a gap of about 2.0 eV, with 1 hole between them for every 34 atoms. A functional without exact exchange, or a high symmetry, can spread out a carrier that the real crystal traps."]}, "run_times": {"relaxation_and_ground_state": ["The learned potential PET-OMat, first guess at the structure, which DFT may not use (34 atoms): 14 s on 4 vCPUs (Intel Xeon).", "r²SCAN single point, 32 runs: from 7 s (34 atoms, 3×3×3 k-mesh, spin-polarised) to 7.1 min (68 atoms, 32 k-points, spin-polarised, light settings) on 16 vCPUs, summing to 30 min.", "r²SCAN relaxation, 8 runs (34 atoms, spin-polarised): from 44 s (98 k-points, 7 steps) to 7.2 min (120 k-points, 8 steps) on 16 vCPUs, summing to 26 min.", "r²SCAN single point with band energies, 2 runs (34 atoms, 6×6×6 k-mesh, spin-polarised): 91 s (bands at 37 k-points) and 2.0 min (bands at 90 k-points) on 16 vCPUs (Intel Xeon).", "Together these used 16 vCPU-hours."]}}